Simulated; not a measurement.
{"formula": "La3RhGe", "space_group": "Pnma", "property": "magnetic ground state among collinear orders", "method": {"name": "r²SCAN", "program": "dft", "known_error": "On metals with no moment on V to Ni or in an f shell in our tests, it told rightly whether a magnet has a net moment or is an antiferromagnet in 4 of 7, gave moments to 7 of 18 that have no magnetic order, and made weak magnets' moments several times too large. Its competing phases and elements may have used any of our builds. Put on one zero, their energies agreed within 0.13 meV per atom in nine of ten, but about one magnetic run in fifty ended in another state."}, "notes": ["The moments are spins alone, and a site's is that within a sphere whose radius is about 0.4 of its atom's shortest bond.", "A label such as La1 counts that element's sites, in the structure's order.", "The polarisation is averaged over about 0.1 eV."], "caution": "Some of these results are doubtful; see the notes after them.", "structure": {"cell": {"a": 12.15, "b": 4.315, "c": 11.083}, "sites": [["La", "4c", 0.0494, 0.25, 0.1487], ["La", "4c", 0.2156, 0.25, 0.7933], ["La", "4c", 0.3818, 0.25, 0.0394], ["Rh", "4c", 0.0035, 0.25, 0.6801], ["Ge", "4c", 0.3179, 0.25, 0.5004]], "relaxed_in": "r²SCAN", "starting_structure": "a calculated one from the Alexandria database"}, "values": {"magnetic_order": "ferromagnetic", "kind_of_order_is_decided_in_this_method": false, "net_moment_μB_per_formula_unit": 0.79, "magnetisation_T": 0.063, "site_moments_μB": {"La1": 0.07, "La2": 0.11, "La3": 0.05}, "spin_polarisation_at_fermi_level_percent": 19, "list_of_orders": [{"order": "parallel spins", "energy_meV_per_magnetic_atom": 0}, {"order": "no moments", "energy_meV_per_magnetic_atom": 25}]}, "ground_state": {"method": "r²SCAN", "program": "dft", "energy_above_hull_meV_per_atom": 77}, "notes_on_the_results": {"notes": ["By their coarse meshes of k-points, the list's energies can be several meV off.", "The magnetic order is undecided, since a rougher run with opposed spins, which are slight within the atomic spheres, ended near or below parallel spins and wasn't followed up. The values are for the lowest of the other states. DFT often gives a metal weak moments that the real one lacks, so this one's may not be real.", "No state is clearly lower than this one, of those found from ten collinear starts. The list's distances and energies, per magnetic atom, are from rougher runs with fewer k-points, on the structure relaxed from parallel spins. With the two compared states relaxed and with the full k-points, the best other state lies 16.2 meV per magnetic atom higher. Most of the moment lies outside the spheres of the atoms that count as magnetic, so these energies aren't couplings between those atoms' spins. One rougher run, whose opposed spins are slight within the atomic spheres, ended 0.3 meV per magnetic atom above parallel spins, and isn't counted among the other states. So parallel spins may lead by less or not at all. The atoms that count as magnetic here are 2/3 of the La."]}}